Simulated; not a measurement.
{"formula": "YFe4Al", "space_group": "F-43m", "property": "magnetocrystalline anisotropy and orbital moments", "method": {"name": "r²SCAN with spin–orbit coupling, by second variation with a local stand-in for r²SCAN's exchange–correlation kernel in the spins' response", "program": "dft", "known_error": "We haven't tested its orbital moments against measurements."}, "notes": ["Orbital moments are means over a site's atoms, within atomic spheres, in second variation, and positive where parallel to the atom's spin.", "The finest k-mesh has 432 points, with 61 empty bands and a smearing of 0.1 eV.", "The remaining notes are on the crystal's structure and ground state.", "r²SCAN puts the magnetic metals Cr, Fe and Co too low in energy beside many of their compounds, so one that has been made can seem unstable, most of all where that element is among its competing phases.", "r²SCAN can give a metal moments that are too large, or that the real one lacks, and can choose the wrong order."], "values": {"anisotropy_constant_MJ_per_m3": null, "spin_magnetisation_T": 1.22, "orbital_moments_μB": {"spins along a": {"Y": -0.004, "Fe": 0.04}}}, "structure": {"cell": {"a": 7.114}, "sites": [["Y", "4a", 0, 0, 0], ["Fe", "16e", 0.6248, 0.6248, 0.6248], ["Al", "4c", 0.25, 0.25, 0.25]], "relaxed_in": "r²SCAN", "starting_structure": "a calculated one from the Alexandria database"}, "ground_state": {"method": "r²SCAN", "program": "dft", "energy_above_hull_meV_per_atom": 137, "magnetic_order": "ferromagnetic"}, "notes_on_the_results": {"notes": ["Spin–orbit coupling is added to the collinear state by second variation. In r²SCAN the spin moments within atomic spheres are Y −0.31, Fe 2.64, Al −0.16 μB.", "The crystal and its order are cubic, so to second order in the coupling no direction is favoured. The fourth-order constant that is left isn't calculated. In a metal it is usually some hundredths of a MJ/m³, but can be much more where an atom has a large orbital moment."]}, "run_times": {"this_property": ["r²SCAN single point with force-theorem magnetic anisotropy (6 atoms, 432 k-points, spin-polarised): 26 s on 4 vCPUs (AMD EPYC)."]}}